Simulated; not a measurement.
{"formula": "Ti2Bi", "space_group": "I4/mmm", "property": "magnetic ground state among collinear orders", "method": {"name": "r²SCAN", "program": "dft", "known_error": "On metals with no moment on V to Ni or in an f shell in our tests, it told rightly whether a magnet has a net moment or is an antiferromagnet in 4 of 7, gave moments to 7 of 18 that have no magnetic order, and made weak magnets' moments several times too large. Its competing phases and elements may have used any of our builds. Put on one zero, their energies agreed within 0.13 meV per atom in nine of ten, but about one magnetic run in fifty ended in another state."}, "notes": ["The moments are spins alone, and a site's is that within a sphere whose radius is about 0.4 of its atom's shortest bond.", "The values with spin–orbit coupling rest on a further run, with no atom moved and the spins started along c. All the others leave it out.", "The polarisation is averaged over about 0.1 eV.", "A crystal with this formula and space group has been made, but this one began from another, predicted structure, and needn't have the same arrangement of atoms."], "caution": "Some of these results are doubtful; see the notes after them.", "values": {"magnetic_order": "ferromagnetic", "kind_of_order_is_decided_in_this_method": true, "net_moment_μB_per_formula_unit": 0.91, "magnetisation_T": 0.18, "site_moments_μB": {"Ti": 0.41, "Bi": -0.06}, "spin_polarisation_at_fermi_level_percent": 5, "with_spin_orbit": {"sizes_of_spin_moments_μB": {"Ti": 0.42}, "net_spin_moment_μB_per_formula_unit": 0.94}, "without_it_on_the_same_k_points": {"sizes_of_spin_moments_μB": {"Ti": 0.41}, "net_spin_moment_μB_per_formula_unit": 0.9}, "list_of_orders": [{"order": "parallel spins", "energy_meV_per_magnetic_atom": 0}, {"order": "spins opposed in all of the Ti–Ti pairs at 2.93 Å and none at 3.59 Å (0.3 μB on Ti)", "energy_meV_per_magnetic_atom": 6.1}, {"order": "spins opposed in half of the Ti–Ti pairs at 2.93 Å and half at 3.59 Å (0.2 μB on Ti)", "energy_meV_per_magnetic_atom": 17.2}, {"order": "spins opposed in half of the Ti–Ti pairs at 2.93 Å and all at 3.59 Å (0.2 μB on Ti)", "energy_meV_per_magnetic_atom": 17.8}]}, "structure": {"cell": {"a": 3.591, "c": 9.011}, "sites": [["Ti", "4e", 0, 0, 0.3307], ["Bi", "2a", 0, 0, 0]], "relaxed_in": "r²SCAN", "starting_structure": "a calculated one from the Open Quantum Materials Database"}, "ground_state": {"method": "r²SCAN", "program": "dft", "energy_above_hull_meV_per_atom": 61}, "notes_on_the_results": {"notes": ["By their coarse meshes of k-points, the list's energies can be several meV off.", "The crystal lies 61 meV per atom above another structure of this formula, one from the Materials Project in space group I4/mmm too but with its atoms arranged differently.", "DFT often gives a metal weak moments that the real one lacks, so this one's may not be real.", "This is the lowest state found from ten collinear starts. The list's distances and energies, per Ti, are from rougher runs with fewer k-points, on the structure relaxed from parallel spins. With the two compared states relaxed and with the full k-points, the best other state lies 5.6 meV per Ti higher. The list leaves out the state without moments, which lies at +20."]}}